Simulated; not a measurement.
{"formula": "MgSn3Br8", "space_group": "C222", "property": "relaxed structure and formation energy", "method": {"name": "r²SCAN+rVV10", "program": "our DFT code"}, "notes": ["A learned potential took the relaxation's first steps, and DFT finished it. No distortion of lower symmetry was looked for, except any that an order of spins or orbitals brings, so the crystal may be unstable against one.", "The values with spin–orbit coupling rest on a further run, with no atom moved. All the others leave it out. In our tests on six compounds, our DFT code and VASP differed by 0.01 eV per atom on average in the coupling's effect on the formation energy.", "The hull is built from a list of measured and predicted phases of these elements, in the same method. Most of those were relaxed by a learned potential and then loosely by DFT, which in a few left the potential's cell as it was.", "A label such as Sn1 counts that element's sites, in the structure's order.", "The formation energy is relative to hcp Mg, grey Sn and solid Br₂.", "Our list of phases has no other structure of this formula, so none was compared.", "The gap of a halide in r²SCAN+rVV10 is typically 25 to 35% too narrow, by our tests.", "With spin–orbit coupling a gap in r²SCAN+rVV10 is usually too narrow, so it needn't be nearer the real one than the gap without."], "structure": {"cell": {"a": 8.204, "b": 11.652, "c": 8.368}, "sites": [["Mg", "2a", 0, 0, 0], ["Sn", "2d", 0, 0, 0.5], ["Sn", "4k", 0.25, 0.25, 0.2461], ["Br", "4g", 0, 0.2305, 0], ["Br", "4h", 0, 0.2566, 0.5], ["Br", "8l", 0.2357, -0.0037, 0.2262]], "relaxed_in": "r²SCAN+rVV10", "before_relaxation": {"source": "a calculated one from the Alexandria database", "space_group": "C222", "cell": {"a": 8.393, "b": 12.372, "c": 8.443}, "sites": [["Mg", "2a", 0, 0, 0], ["Sn", "2d", 0, 0, 0.5], ["Sn", "4k", 0.25, 0.25, 0.2454], ["Br", "4g", 0, 0.219, 0], ["Br", "4h", 0, 0.2441, 0.5], ["Br", "8l", 0.2323, 0.0075, 0.2266]]}}, "values": {"formation_energy_eV_per_atom": -0.993, "energy_above_hull_meV_per_atom": 58, "cohesive_energy_eV_per_atom": 3.0, "band_gap_eV": 1.44, "gap_is_direct": false, "least_direct_gap_eV": 1.46, "density_g_per_cm3": 4.23, "volume_Å3_per_atom": 33.33, "magnetic_order": "none", "formation_energy_with_spin_orbit_eV_per_atom": -0.983, "band_gap_with_spin_orbit_eV": 1.31, "least_direct_gap_with_spin_orbit_eV": 1.31, "dimensions_of_bonding": 3, "is_polar": false, "nearest_neighbours_Å": {"Mg–Br": 2.69, "Sn–Br": 2.92}, "neighbours": {"Mg": "6 Br (2 at 2.69 and 4 at 2.71 Å) [MgBr₆ octahedron]", "Sn1": "6 Br (2 at 2.99 and 4 at 3.00 Å) [SnBr₆ octahedron, angles 80 to 100°]", "Sn2": "6 Br (2 at 2.92, 2 at 2.95 and 2 at 2.96 Å) [SnBr₆ octahedron, angles 82 to 94°]", "Br1": "1 Mg at 2.69 Å and 2 Sn at 2.92 Å", "Br2": "3 Sn (2 at 2.95 and 1 at 2.99 Å)", "Br3": "1 Mg at 2.71 Å and 2 Sn at 2.96 and 3.00 Å"}, "lowest_mixture_of_other_formulas": [{"formula": "SnBr2", "space_group": "Pnma", "share_of_atoms": 0.75, "formation_energy_eV_per_atom": -0.832, "structure_is_from": "the Materials Project"}, {"formula": "MgBr2", "space_group": "P-3m1", "share_of_atoms": 0.25, "formation_energy_eV_per_atom": -1.71, "structure_is_from": "the Materials Project"}], "energy_above_that_mixture_meV_per_atom": 58}, "notes_on_the_results": {"notes": ["Through its 6 Br, Mg shares edges with 6 Sn. Through its 6 Br, Sn1 shares edges with 2 Mg and 4 Sn. Through its 6 Br, Sn2 shares edges with 2 Mg and 2 Sn, and corners with 4 Sn (Sn–Br–Sn 171 to 177°).", "No moments survive from a start with parallel spins.", "The band gap is indirect, from Γ to the zone-boundary point k = (0, 1, 0). The least direct gap lies at Γ. Here k is in the reciprocal axes of the conventional cell."], "on_the_method": {"known_error": "On compounds with a large volume per atom in our tests, it missed measured formation enthalpies by 0.06 eV per atom and volumes by 1.7% on average. Its competing phases and elements may have used any of our builds. Put on one zero, their energies agreed within 0.13 meV per atom in nine of ten, but about one magnetic run in fifty ended in another state."}}, "run_times": {"relaxation_and_ground_state": ["The learned potential PET-MAD, first guess at the structure, which DFT may not use (12 atoms): 12 s on 4 vCPUs (Intel Xeon).", "Our DFT code, r²SCAN+rVV10 single point, 3 runs (12 atoms): from 11 s (16 k-points) to 29 s (128 k-points) on 4 vCPUs (Intel Xeon), summing to 57 s.", "Our DFT code, r²SCAN+rVV10 relaxation (12 atoms, 3×3×3 k-mesh, 7 steps): 13 s on 16 vCPUs (Intel Xeon).", "Our DFT code, r²SCAN+rVV10 single point with band energies (12 atoms, 36 k-points, bands at 32 k-points): 7 s on 16 vCPUs (Intel Xeon).", "Our DFT code, r²SCAN+rVV10 single point with band energies, 3 runs (12 atoms, 36 k-points): from 20 s to 21 s (both of those: bands at 10 k-points) on 4 vCPUs (Intel Xeon), summing to 62 s.", "Our DFT code, r²SCAN+rVV10+SOC single point with band energies, 2 runs (12 atoms, 16 k-points): 9 s (bands at 9 k-points) and 16 s (with a search for the band edges over many further k-points) on 16 vCPUs (Intel Xeon).", "Together these used 21 vCPU-minutes."]}}